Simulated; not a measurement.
{"formula": "Sr3V2H2O5", "space_group": "Immm", "property": "effective masses", "method": {"name": "r²SCAN without spin–orbit coupling or phonons, as the bare bands' conductivity masses, averaged over each edge's carriers at 300 K", "program": "The DFT code and BoltzTraP2 26.3.1", "known_error": "We have no test on magnets or on bands as narrow as its holes', whose masses depend strongly on the functional, and whose real carriers often hop as small polarons."}, "notes": ["A carrier's mass is the harmonic mean over directions.", "The distance to the next band is the least at one k-point, among the states within 0.1 eV of the edge.", "The moments are held in their order, which a real crystal may have lost at 300 K. Another order, even of nearly the same energy, can halve or double a heavy mass.", "The remaining notes are on the crystal's structure and ground state.", "r²SCAN can choose the wrong magnetic order, or give one to a crystal that really has none."], "caution": "Some of these results are doubtful; see the notes after them.", "structure": {"cell": {"a": 3.66, "b": 3.908, "c": 20.593}, "sites": [["Sr", "2a", 0, 0, 0], ["Sr", "4i", 0, 0, 0.1861], ["V", "4i", 0, 0, 0.4035], ["O", "2c", 0.5, 0.5, 0], ["O", "4i", 0, 0, 0.3071], ["O", "4j", 0.5, 0, 0.0951], ["H", "4j", 0.5, 0, 0.4037]], "relaxed_in": "r²SCAN", "starting_structure": "a calculated one from the Materials Cloud three-dimensional crystals database, as copied in the data set Massive Atomic Diversity"}, "values": {"electron_mass_mₑ": 1.7, "electron_masses_by_direction_mₑ": {"along b": 1.1, "along c": 1.3, "along a": 7.4}, "electron_density_of_states_mass_mₑ": 2.1, "effective_density_of_conduction_states_at_300_K_per_cm3": 7.4e+19, "distance_to_the_next_conduction_band_of_its_spin_eV": 0.6, "hole_mass_mₑ": 3.7, "hole_masses_by_direction_mₑ": {"along b": 1.8, "along a": 5.4, "along c": 17}, "hole_density_of_states_mass_mₑ": 11, "effective_density_of_valence_states_at_300_K_per_cm3": 8.9e+20, "distance_to_the_next_valence_band_of_its_spin_eV": 0.0}, "ground_state": {"method": "r²SCAN", "program": "dft", "energy_above_hull_meV_per_atom": 0, "magnetic_order": "antiferromagnetic"}, "notes_on_the_results": {"notes": ["The gap of these bands, 0.71 eV, is well under HSE06's, 2.62, but HSE06 can overstate the gaps of such compounds, so either may be the nearer.", "The magnetic cell is twice as large as the crystal's primitive cell. That folds the bands, so the next band can be the same one, brought from another wavevector.", "The remaining notes are on the crystal's structure and ground state.", "Without a U, the gap in r²SCAN of a compound with moments on an open d shell can be several times too narrow."]}, "run_times": {"this_property": ["r²SCAN single point with band energies, 6 runs (24 atoms, 162 k-points, spin-polarised): from 14 s (bands at 1 k-point) to 77 s (bands at 320 k-points) on 16 vCPUs (AMD EPYC), summing to 4.5 min.", "BoltzTraP2, band interpolation and Boltzmann transport (24 atoms, 10 bands, 584 irreducible k-points): 8 s on 4 vCPUs (AMD EPYC).", "Together these used 73 vCPU-minutes."]}}